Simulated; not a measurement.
{"material": "amorphous SiO₂/largely crystalline HfO₂ with an oxide layer of Na", "family": "dipole layers between amorphous silica and largely crystalline hafnia", "design": {"dopant": "Na", "codopant": null, "share": 50}, "added_cations_1e14_per_cm2": {"Na": 7.26}, "method": "Learned potentials made this structure. NEP89 quenched the two films, and PET-MAD relaxed them, and then, with every mass set to 25 u, melted the middle of the stack at 5000 K, held it at 3200 K for 4.5 ps, cooled it to 1400 K in 9 ps and then to 100 K, and relaxed it. r²SCAN at 500 eV (PAW, Γ point, dipole correction) then relaxed it for up to 12 steps, towards 0.12 eV/Å. Atoms tagged 0 stayed where the potentials put them, and those tagged 2 moved as one body. The undoped stacks' and crystalline oxides' values were calculated beforehand in the DFT code, with the same PAW files. A threshold shift is the vacuum step of a blank, which is the same stack with a layer of HfO₂, less this stack's.", "check_against_measurements": "This method missed its check: for six elements, differences between mean shifts were 0.32 V off, where 0.25 was allowed and predicting no change gives 0.44. That supports a large change's direction, and not its size. The other quantities are unchecked. No measured shift was compared for Na.", "limits": "There is no silicon channel, gate metal or fixed charge, and the layer was put at the interface by hand. The potentials have no explicit long-range electrostatics. PET-MAD's energies favour large dipoles more than r²SCAN's do, so it probably exaggerates differences between layers. The slab's free faces can set its gap. The melt's height is fixed by an assumed volume for each oxide, which the added thickness mostly repeats.", "note": "This is one small glass. Its step scatters from glass to glass by 0.6 to 1.2 V, depending on the layer, so only the mean of many is a prediction. A state's shares are as the DFT code divides it among the atoms, and another division would give other shares.", "zero_of_the_shifts": "The blank only adds HfO₂ to HfO₂, which should shift nothing, yet its vacuum step lies 0.26 ± 0.05 V from that of the stack with no layer, for an unknown cause. So the zero of these shifts is unsure by about that much, and those from the blank were mostly more negative than the measured ones.", "threshold_shift_of_all_cells_V": {"mean": -1.595, "standard_error": 0.097, "cells": 127, "mean_from_the_stack_with_no_layer": -1.33}, "r2SCAN": {"vacuum_step_hafnia_less_silica_eV": 0.289, "slab_gap_eV": 3.925, "highest_filled_state_shares": {"O": 0.95, "Si": 0.0, "Hf": 0.04, "Na": 0.0}, "lowest_empty_state_shares": {"O": 0.63, "Si": 0.17, "Hf": 0.03, "Na": 0.17}, "threshold_shift_V": -1.911, "largest_force_left_eV_per_angstrom": 0.103, "dopants": {"Na": {"effective_coordination_number": 3.91, "oxygen_bond_angstrom": 2.356, "share_of_its_oxygens_on_Si": 0.6, "share_of_its_oxygens_on_Hf": 0.52}}, "Si_O_Si_bridges": 44, "oxygens_on_one_Si": 8, "O_O_bonds": 0}, "structure_from_the_learned_potentials": {"cell_angstrom": [10.5, 10.5, 28.0], "elements": "O Si O Si O O O Si Si Si Si O O O O O O O Si O O O O O O O O Si Si O O O Si Si Si Si O O O O O Si O Si Si O O Si O O O Si Si Si O O Si O O O O O O O O O O Si Si O O Si O O O O Hf O Hf O Hf O O O O O O O Hf O O O O Hf O Hf Hf Hf Hf Hf O O O O O O O O Hf Hf O O O O O O O O Hf Hf O O Hf O Hf O O Hf O Hf O Hf O O Hf O Hf O Hf Hf O Hf O O Na Na Na O Na O O O Na Na Na Na", "tags": "111000110111011110001100110111010010110011110001111000000001000001000001122112111111121221121221221122221211112111222112122222222112112122121122111111111111", "positions_angstrom": [[7.816, 5.014, 12.521], [1.117, 0.333, 11.91], [6.09, 2.566, 9.461], [8.991, 2.382, 6.334], [5.299, 9.043, 7.233], [9.316, 6.219, 5.248], [10.369, 1.406, 11.699], [8.724, 1.094, 11.699], [4.609, 7.704, 7.816], [2.118, 5.219, 11.418], [5.19, 2.484, 10.828], [0.53, 9.398, 12.335], [9.418, 9.768, 7.596], [8.048, 1.874, 12.895], [7.292, 5.146, 9.809], [3.318, 6.331, 11.405], [4.399, 5.221, 9.372], [3.86, 3.095, 8.121], [1.38, 1.75, 6.693], [6.755, 5.609, 5.241], [2.135, 4.199, 12.598], [4.587, 7.769, 9.434], [10.026, 8.776, 5.247], [5.055, 3.831, 5.982], [5.54, 3.925, 11.535], [8.408, 1.521, 10.136], [8.08, 2.36, 7.688], [4.556, 6.466, 10.407], [10.201, 6.973, 10.754], [9.178, 7.521, 11.878], [10.437, 7.407, 7.446], [5.61, 1.284, 11.781], [5.292, 5.45, 5.914], [2.692, 6.386, 6.265], [2.831, 1.097, 9.455], [8.342, 5.941, 8.874], [5.868, 6.508, 11.359], [9.731, 5.771, 9.721], [0.071, 2.704, 6.606], [8.96, 0.892, 5.63], [2.014, 4.456, 9.872], [2.65, 1.164, 14.601], [0.881, 6.264, 11.531], [9.498, 8.922, 12.698], [9.948, 10.167, 6.097], [8.339, 5.241, 7.433], [8.464, 3.611, 5.415], [7.312, 1.676, 8.947], [8.524, 9.986, 11.865], [2.44, 10.345, 15.536], [1.928, 0.264, 10.513], [4.161, 2.634, 6.599], [5.199, 0.071, 7.748], [8.218, 5.172, 5.814], [0.951, 0.298, 6.095], [2.693, 2.35, 5.928], [10.4, 7.28, 5.815], [2.547, 5.174, 7.358], [3.906, 0.121, 8.726], [10.453, 8.322, 9.813], [8.208, 7.57, 8.715], [5.4, 6.366, 7.281], [3.919, 6.022, 5.231], [6.625, 0.3, 8.456], [1.715, 1.569, 8.256], [3.613, 2.2, 10.389], [4.995, 1.237, 6.622], [9.597, 8.398, 8.445], [3.162, 4.442, 8.686], [3.12, 7.67, 7.159], [1.366, 6.71, 5.413], [6.756, 5.077, 11.391], [5.353, 7.624, 17.005], [1.846, 9.719, 22.765], [1.847, 6.221, 22.769], [0.329, 4.604, 17.018], [4.212, 4.414, 18.557], [1.845, 2.718, 22.765], [6.125, 1.31, 13.764], [0.234, 6.244, 19.058], [4.219, 0.877, 18.689], [2.986, 6.192, 18.962], [2.986, 2.582, 18.454], [5.722, 4.416, 17.239], [9.174, 8.761, 14.213], [4.252, 4.471, 20.756], [6.248, 9.987, 14.187], [9.501, 4.477, 20.754], [2.997, 7.97, 22.341], [6.817, 2.478, 15.281], [10.357, 9.705, 18.951], [9.505, 7.969, 20.756], [2.776, 9.932, 18.523], [2.994, 0.969, 22.338], [6.772, 0.972, 20.952], [1.659, 6.235, 17.525], [0.411, 9.719, 21.236], [5.662, 6.221, 21.24], [4.188, 7.958, 18.565], [9.392, 7.847, 18.617], [9.498, 0.976, 20.753], [1.526, 4.471, 20.951], [9.538, 9.723, 22.704], [9.536, 2.724, 22.705], [0.248, 7.862, 17.036], [9.539, 6.221, 22.711], [8.276, 5.16, 16.705], [7.978, 0.72, 17.444], [1.415, 9.606, 17.147], [9.306, 4.586, 18.468], [6.776, 4.472, 20.95], [2.852, 4.633, 16.935], [0.222, 2.857, 19.011], [5.445, 6.221, 19.141], [4.248, 0.97, 20.755], [7.098, 6.22, 22.768], [4.288, 9.722, 22.713], [5.181, 1.011, 17.012], [6.656, 2.354, 17.235], [8.243, 0.971, 22.337], [5.303, 9.656, 19.155], [4.288, 6.218, 22.709], [8.248, 7.97, 22.34], [1.531, 7.97, 20.949], [2.994, 4.468, 22.339], [7.095, 2.723, 22.766], [6.778, 7.969, 20.951], [5.658, 2.722, 21.239], [7.097, 9.72, 22.766], [9.483, 1.162, 18.578], [1.871, 2.446, 15.271], [5.659, 9.72, 21.24], [8.223, 2.924, 18.522], [8.016, 7.965, 17.248], [0.409, 2.721, 21.236], [8.166, 6.183, 19.085], [8.246, 4.471, 22.339], [1.523, 0.97, 20.949], [1.475, 2.935, 17.218], [0.411, 6.222, 21.24], [5.441, 2.646, 19.116], [6.793, 6.296, 17.551], [4.253, 7.976, 20.758], [4.285, 2.72, 22.708], [4.688, 9.451, 15.72], [9.294, 6.982, 15.456], [7.892, 4.183, 14.509], [4.159, 1.624, 14.316], [0.503, 2.973, 13.395], [2.719, 7.912, 17.029], [0.49, 1.035, 17.17], [1.942, 0.945, 13.136], [6.64, 8.507, 12.49], [10.401, 3.277, 9.657], [3.509, 3.968, 14.417], [7.85, 9.701, 15.788]]}, "structure_after_r2SCAN": {"cell_angstrom": [10.5, 10.5, 28.0], "elements": "O Si O Si O O O Si Si Si Si O O O O O O O Si O O O O O O O O Si Si O O O Si Si Si Si O O O O O Si O Si Si O O Si O O O Si Si Si O O Si O O O O O O O O O O Si Si O O Si O O O O Hf O Hf O Hf O O O O O O O Hf O O O O Hf O Hf Hf Hf Hf Hf O O O O O O O O Hf Hf O O O O O O O O Hf Hf O O Hf O Hf O O Hf O Hf O Hf O O Hf O Hf O Hf Hf O Hf O O Na Na Na O Na O O O Na Na Na Na", "tags": "111000110111011110001100110111010010110011110001111000000001000001000001122112111111121221121221221122221211112111222112122222222112112122121122111111111111", "positions_angstrom": [[7.819, 4.981, 12.469], [1.122, 0.274, 11.844], [6.072, 2.58, 9.408], [8.991, 2.382, 6.334], [5.299, 9.043, 7.233], [9.316, 6.219, 5.248], [10.395, 1.369, 11.638], [8.75, 1.076, 11.639], [4.609, 7.704, 7.816], [2.117, 5.217, 11.416], [5.188, 2.458, 10.786], [0.517, 9.354, 12.29], [9.418, 9.768, 7.596], [8.078, 1.855, 12.827], [7.273, 5.151, 9.782], [3.285, 6.36, 11.368], [4.397, 5.226, 9.359], [3.86, 3.095, 8.121], [1.38, 1.75, 6.693], [6.755, 5.609, 5.241], [2.167, 4.197, 12.592], [4.598, 7.769, 9.431], [10.026, 8.776, 5.247], [5.055, 3.831, 5.982], [5.522, 3.898, 11.498], [8.421, 1.544, 10.096], [8.08, 2.36, 7.688], [4.543, 6.464, 10.399], [10.203, 6.953, 10.736], [9.143, 7.502, 11.818], [10.437, 7.407, 7.446], [5.666, 1.234, 11.668], [5.292, 5.45, 5.914], [2.692, 6.386, 6.265], [2.821, 1.078, 9.447], [8.342, 5.941, 8.874], [5.85, 6.474, 11.354], [9.735, 5.753, 9.699], [0.071, 2.704, 6.606], [8.96, 0.892, 5.63], [2.016, 4.456, 9.868], [2.716, 1.094, 14.473], [0.855, 6.232, 11.538], [9.474, 8.905, 12.634], [9.948, 10.167, 6.097], [8.339, 5.241, 7.433], [8.464, 3.611, 5.415], [7.304, 1.682, 8.936], [8.538, 9.966, 11.757], [2.518, 10.256, 15.369], [1.915, 0.189, 10.441], [4.161, 2.634, 6.599], [5.199, 0.071, 7.748], [8.218, 5.172, 5.814], [0.951, 0.298, 6.095], [2.693, 2.35, 5.928], [10.4, 7.28, 5.815], [2.547, 5.174, 7.358], [3.906, 0.121, 8.726], [10.474, 8.299, 9.796], [8.208, 7.57, 8.715], [5.4, 6.366, 7.281], [3.919, 6.022, 5.231], [6.625, 0.3, 8.456], [1.715, 1.569, 8.256], [3.598, 2.18, 10.38], [4.995, 1.237, 6.622], [9.597, 8.398, 8.445], [3.162, 4.442, 8.686], [3.12, 7.67, 7.159], [1.366, 6.71, 5.413], [6.739, 5.046, 11.362], [5.436, 7.498, 16.796], [1.934, 9.597, 22.573], [1.935, 6.099, 22.577], [0.418, 4.482, 16.832], [4.297, 4.3, 18.371], [1.932, 2.597, 22.573], [6.158, 1.238, 13.678], [0.327, 6.123, 18.862], [4.291, 0.748, 18.507], [3.071, 6.074, 18.761], [3.072, 2.468, 18.29], [5.804, 4.296, 17.062], [9.127, 8.752, 14.138], [4.339, 4.35, 20.564], [6.246, 9.906, 14.046], [9.588, 4.355, 20.562], [3.085, 7.848, 22.149], [6.869, 2.389, 15.158], [10.458, 9.58, 18.752], [9.592, 7.847, 20.564], [2.849, 9.817, 18.334], [3.081, 0.848, 22.146], [6.86, 0.85, 20.76], [1.75, 6.123, 17.331], [0.499, 9.597, 21.044], [5.75, 6.099, 21.048], [4.282, 7.844, 18.366], [9.482, 7.721, 18.433], [9.585, 0.854, 20.561], [1.614, 4.35, 20.759], [9.625, 9.601, 22.512], [9.623, 2.602, 22.513], [0.327, 7.738, 16.841], [9.627, 6.099, 22.519], [8.376, 5.06, 16.52], [8.046, 0.592, 17.294], [1.474, 9.49, 16.984], [9.396, 4.472, 18.285], [6.864, 4.35, 20.758], [2.943, 4.508, 16.749], [0.304, 2.74, 18.831], [5.528, 6.111, 18.947], [4.335, 0.849, 20.563], [7.186, 6.099, 22.576], [4.376, 9.6, 22.521], [5.244, 0.871, 16.82], [6.727, 2.215, 17.104], [8.331, 0.85, 22.145], [5.39, 9.532, 18.955], [4.376, 6.097, 22.517], [8.335, 7.848, 22.148], [1.619, 7.848, 20.757], [3.081, 4.347, 22.147], [7.183, 2.601, 22.574], [6.866, 7.848, 20.759], [5.746, 2.6, 21.047], [7.185, 9.598, 22.574], [9.564, 1.04, 18.4], [1.923, 2.356, 15.132], [5.747, 9.598, 21.048], [8.32, 2.809, 18.336], [8.094, 7.848, 17.091], [0.496, 2.6, 21.044], [8.249, 6.054, 18.906], [8.333, 4.35, 22.147], [1.61, 0.848, 20.757], [1.548, 2.819, 17.085], [0.498, 6.1, 21.048], [5.53, 2.515, 18.92], [6.88, 6.178, 17.374], [4.341, 7.855, 20.566], [4.373, 2.599, 22.516], [4.668, 9.29, 15.528], [9.344, 6.905, 15.295], [7.976, 4.084, 14.436], [4.207, 1.596, 14.17], [0.568, 2.903, 13.375], [2.806, 7.808, 16.834], [0.563, 0.92, 16.993], [2.009, 0.886, 13.008], [6.652, 8.46, 12.395], [10.397, 3.265, 9.709], [3.57, 3.94, 14.456], [7.731, 9.555, 15.722]]}, "run_times": ["melt and quench of 2 cells with the learned potential PET-MAD, 64 runs (156 atoms): 2,113 to 5,849 s each on 4 vCPUs (AMD EPYC, Intel Xeon).", "r²SCAN relaxation, 127 runs (156 atoms): 108 to 734 s each on 16 vCPUs (AMD EPYC, Intel Xeon).", "HSE06 single point, 4 runs (156 atoms): 373 to 751 s each on 16 vCPUs (AMD EPYC, Intel Xeon)."]}